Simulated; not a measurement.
{"material": "amorphous Al₁O₁.₀₉N₀.₂₇ on Ge", "family": "amorphous insulators on silicon, germanium and other cubic channels", "design": {"channel": "Ge", "host": "Al", "guest": null, "share": 0.3, "nitrogen": 0.2}, "what": "one periodic stack of amorphous Al₁O₁.₀₉N₀.₂₇ and Ge(001), with two interfaces", "formula": "Al67Ge88N21O85", "method": "A stack is periodic, with two abrupt interfaces on Ge(001), and has no native oxide, interlayer, hydrogen or fixed charge. The insulator has just enough extra anions to take the electrons of the faces' cut bonds. The insulator was melted and quenched between the faces by the learned potential PET-MAD, with every mass set to 25 u, under restraints that keep the channel whole, its back bonds free of anions, the anions apart and the film unpolarised. Then r²SCAN relaxed it for up to about eight steps at one k-point, with the channel's inner planes held, and lined up the two sides by the potentials at their atoms. The insulator's edges are medians over 6 cells of the glass alone, which PET-MAD quenched and r²SCAN relaxed. They are from PBE0 with 1/ε∞ of exact exchange, in one snapshot of PET-MAD's zero-point and 300 K vibrations. The channel's edges are HSE06's at r²SCAN's lattice, with the valence edge raised as spin–orbit coupling raises r²SCAN's. The code is our DFT code, but for the channel's lattice and spin–orbit shift and the glass's ε∞, which are VASP's.", "check_against_measurements": {"summary": "This method failed its check, against internal photoemission from one group on 12 channels and photoemission from seven groups on silicon. Between channels, a change in the insulator's conduction edge over the channel's valence edge was 0.68 eV off (root mean square), where 0.5 was allowed and predicting no change gives 0.70. A change of insulator was 0.69 eV off for electrons, against 0.64, and 0.87 for holes, against 0.92. Without silica, both were about twice as far off as predicting no change. Against internal photoemission, the conduction edges of insulators other than silica lay 0.5 eV too low on silicon, on average, and 0.5 eV too high on germanium. Barriers for holes were 0.7 eV too high on average, and Al₂O₃'s and HfO₂'s on silicon 0.9 to 2.3 eV too high. Nine of the alloy channels weren't compared, SiGe among them. The channel's gap, which the barrier for electrons subtracts, is unchecked, as are the density, the permittivity and the bonds.", "properties": {}}, "caveats": ["The potential feels no long-range field, and it sets where the ions near the interface end up, and so the interface's dipole. Melting eight pairs again in r²SCAN moved their mean barriers by up to 0.7 eV, and the standard errors leave that out.", "A stack has a gap if r²SCAN gives it over 0.3 eV at its one k-point. The others are averaged in, and the mean is unsound if they are the majority.", "By our own rule, a cell is partly crystallised if its cations' strongest Bragg peak is over half a perfect crystal's. Glassy ones have 0.15 to 0.4 of it, and some lie between.", "The hybrid's gaps of these glasses can miss those of real films by about 2 eV either way. Silica's is 9.9 eV against a measured 8.9 (Afanas'ev and Stesmans, 2000)."], "against_photoemission": "This very pair wasn't compared. In the check's Al₂O₃ on Ge, the insulator's conduction edge over the channel's valence edge is 0.58 eV above one group's measured value, and the barrier for holes is 0.48 eV above what follows from that group's gap of the insulator. Nitrogen moves the valence edge, and this design may miss by another amount.", "this_stack": {"electron_barrier_ev": null, "hole_barrier_ev": null, "r2scan_gap_at_one_k_point_ev": 0.001}, "mean_of_all_stacks": {"electron_barrier_ev": null, "hole_barrier_ev": null, "percent_with_a_gap": 40.0}, "partly_crystallised": false, "strongest_bragg_peak_of_the_cations": 0.204, "mean_atom_of_the_channel_faces": {"bonds_to_insulator_anions": 1.75, "bonds_to_insulator_cations": 0.125, "bonds_along_the_face": 0.125, "share_with_under_four_bonds": 0.188}, "largest_force_left_ev_angstrom": 1.848, "quench_ps": 13.8, "structure_from_learned_potential": {"lattice_angstrom": [[11.361, 0.0, 0.0], [0.0, 11.361, 0.0], [0.0, 0.0, 32.343]], "sites_fractional": [["Ge", 0.9911, 0.0185, 0.4347], ["Ge", 0.1673, 0.2186, 0.4409], ["Ge", 0.9982, 0.5107, 0.4312], ["Ge", 0.3101, 0.7976, 0.4478], ["Ge", 0.4845, 0.036, 0.4613], ["Ge", 0.7929, 0.2855, 0.4292], ["Ge", 0.5169, 0.455, 0.4491], ["Ge", 0.7791, 0.8116, 0.4393], ["Ge", 0.1235, 0.3786, 0.3907], ["Ge", 0.3625, 0.1304, 0.4028], ["Ge", 0.1379, 0.875, 0.4019], ["Ge", 0.3835, 0.6189, 0.4075], ["Ge", 0.6313, 0.3785, 0.3912], ["Ge", 0.8773, 0.1302, 0.3857], ["Ge", 0.6025, 0.8902, 0.4021], ["Ge", 0.877, 0.6555, 0.3941], ["Ge", 0.0038, 0.2551, 0.3467], ["Ge", 0.2528, 0.0009, 0.354], ["Ge", 0.0129, 0.7618, 0.3513], ["Ge", 0.2614, 0.5062, 0.3541], ["Ge", 0.4969, 0.2483, 0.3533], ["Ge", 0.74, 0.9971, 0.352], ["Ge", 0.5005, 0.7448, 0.3561], ["Ge", 0.756, 0.5122, 0.3516], ["Ge", 0.125, 0.125, 0.3074], ["Ge", 0.375, 0.375, 0.3074], ["Ge", 0.125, 0.625, 0.3074], ["Ge", 0.375, 0.875, 0.3074], ["Ge", 0.625, 0.125, 0.3074], ["Ge", 0.875, 0.375, 0.3074], ["Ge", 0.625, 0.625, 0.3074], ["Ge", 0.875, 0.875, 0.3074], ["Ge", 0.0, 0.0, 0.2634], ["Ge", 0.25, 0.25, 0.2634], ["Ge", 0.0, 0.5, 0.2634], ["Ge", 0.25, 0.75, 0.2634], ["Ge", 0.5, 0.0, 0.2634], ["Ge", 0.75, 0.25, 0.2634], ["Ge", 0.5, 0.5, 0.2634], ["Ge", 0.75, 0.75, 0.2634], ["Ge", 0.125, 0.375, 0.2195], ["Ge", 0.375, 0.125, 0.2195], ["Ge", 0.125, 0.875, 0.2195], ["Ge", 0.375, 0.625, 0.2195], ["Ge", 0.625, 0.375, 0.2195], ["Ge", 0.875, 0.125, 0.2195], ["Ge", 0.625, 0.875, 0.2195], ["Ge", 0.875, 0.625, 0.2195], ["Ge", 0.0, 0.25, 0.1756], ["Ge", 0.25, 0.0, 0.1756], ["Ge", 0.0, 0.75, 0.1756], ["Ge", 0.25, 0.5, 0.1756], ["Ge", 0.5, 0.25, 0.1756], ["Ge", 0.75, 0.0, 0.1756], ["Ge", 0.5, 0.75, 0.1756], ["Ge", 0.75, 0.5, 0.1756], ["Ge", 0.125, 0.125, 0.1317], ["Ge", 0.375, 0.375, 0.1317], ["Ge", 0.125, 0.625, 0.1317], ["Ge", 0.375, 0.875, 0.1317], ["Ge", 0.625, 0.125, 0.1317], ["Ge", 0.875, 0.375, 0.1317], ["Ge", 0.625, 0.625, 0.1317], ["Ge", 0.875, 0.875, 0.1317], ["Ge", 0.9999, 0.9988, 0.0857], ["Ge", 0.2555, 0.2516, 0.0877], ["Ge", 0.9977, 0.4998, 0.09], ["Ge", 0.2485, 0.7593, 0.0865], ["Ge", 0.5038, 0.9984, 0.0865], ["Ge", 0.7549, 0.2487, 0.0886], ["Ge", 0.4988, 0.4997, 0.0883], ["Ge", 0.7462, 0.7556, 0.0857], ["Ge", 0.1262, 0.3799, 0.0477], ["Ge", 0.3836, 0.1323, 0.043], ["Ge", 0.121, 0.875, 0.0382], ["Ge", 0.3717, 0.6251, 0.0456], ["Ge", 0.6268, 0.3738, 0.0468], ["Ge", 0.8784, 0.1289, 0.0422], ["Ge", 0.6129, 0.8651, 0.0382], ["Ge", 0.8881, 0.6341, 0.0446], ["Ge", 0.0326, 0.2391, 0.0007], ["Ge", 0.241, 0.0251, 0.0016], ["Ge", 0.0427, 0.7026, 0.995], ["Ge", 0.2016, 0.5436, 0.0075], ["Ge", 0.538, 0.23, 0.9977], ["Ge", 0.7417, 0.01, 0.0016], ["Ge", 0.4935, 0.6921, 0.9854], ["Ge", 0.775, 0.4848, 0.0108], ["O", 0.7956, 0.8583, 0.816], ["Al", 0.9291, 0.4532, 0.5603], ["N", 0.1816, 0.9661, 0.8363], ["O", 0.1626, 0.0371, 0.7343], ["Al", 0.4415, 0.2248, 0.8984], ["O", 0.5629, 0.1099, 0.6765], ["N", 0.4099, 0.2116, 0.7542], ["O", 0.09, 0.545, 0.4782], ["Al", 0.1522, 0.9701, 0.6823], ["Al", 0.4254, 0.1018, 0.6455], ["O", 0.416, 0.9773, 0.6123], ["Al", 0.1679, 0.2109, 0.658], ["O", 0.4725, 0.8699, 0.9007], ["O", 0.589, 0.6681, 0.8837], ["O", 0.2107, 0.6984, 0.5423], ["Al", 0.483, 0.3205, 0.575], ["Al", 0.9672, 0.1447, 0.8771], ["Al", 0.4466, 0.864, 0.797], ["Al", 0.3975, 0.9855, 0.5527], ["O", 0.8937, 0.4026, 0.4456], ["Al", 0.6735, 0.9314, 0.7932], ["Al", 0.5407, 0.6171, 0.7677], ["Al", 0.3608, 0.5362, 0.7235], ["O", 0.7725, 0.429, 0.5544], ["O", 0.4827, 0.2318, 0.6198], ["Al", 0.3121, 0.4198, 0.8573], ["Al", 0.0678, 0.495, 0.8548], ["Al", 0.7684, 0.0598, 0.4978], ["Al", 0.6134, 0.8003, 0.718], ["O", 0.249, 0.4887, 0.9593], ["N", 0.7548, 0.7781, 0.6868], ["O", 0.4121, 0.3023, 0.8513], ["O", 0.4821, 0.8207, 0.6875], ["O", 0.0282, 0.3264, 0.9514], ["O", 0.4383, 0.5387, 0.6761], ["O", 0.3812, 0.0836, 0.8812], ["O", 0.5797, 0.7853, 0.7768], ["O", 0.5093, 0.5381, 0.9584], ["O", 0.5956, 0.3507, 0.6889], ["Al", 0.5905, 0.507, 0.6918], ["O", 0.8378, 0.973, 0.962], ["Al", 0.8134, 0.6399, 0.721], ["Al", 0.6257, 0.7992, 0.9109], ["N", 0.1797, 0.7891, 0.7571], ["N", 0.4088, 0.0882, 0.5062], ["N", 0.0117, 0.8594, 0.69], ["Al", 0.8759, 0.7287, 0.8158], ["N", 0.7764, 0.4383, 0.9587], ["Al", 0.9651, 0.5457, 0.6507], ["O", 0.2571, 0.9401, 0.5476], ["O", 0.8549, 0.2577, 0.8952], ["O", 0.3475, 0.2712, 0.5544], ["Al", 0.6702, 0.5556, 0.8542], ["O", 0.4568, 0.652, 0.526], ["Al", 0.1544, 0.4534, 0.7806], ["O", 0.5261, 0.8942, 0.546], ["O", 0.6575, 0.4255, 0.887], ["O", 0.0356, 0.3948, 0.8157], ["N", 0.0432, 0.1429, 0.4677], ["Al", 0.8209, 0.9253, 0.9104], ["Al", 0.0758, 0.8802, 0.8701], ["Al", 0.519, 0.7453, 0.5623], ["N", 0.2933, 0.1168, 0.6761], ["N", 0.6585, 0.6081, 0.7294], ["O", 0.1544, 0.5832, 0.8188], ["O", 0.6636, 0.2076, 0.7441], ["O", 0.33, 0.9575, 0.9657], ["O", 0.7927, 0.7689, 0.9099], ["O", 0.9029, 0.2651, 0.756], ["O", 0.223, 0.3042, 0.4842], ["O", 0.5452, 0.9605, 0.8245], ["O", 0.5358, 0.3032, 0.9482], ["O", 0.807, 0.613, 0.8428], ["O", 0.6426, 0.1222, 0.9837], ["O", 0.6319, 0.4729, 0.4844], ["Al", 0.0737, 0.6539, 0.521], ["Al", 0.7226, 0.1843, 0.576], ["O", 0.589, 0.1688, 0.8841], ["N", 0.6521, 0.5509, 0.636], ["Al", 0.232, 0.1004, 0.8609], ["O", 0.8442, 0.144, 0.5443], ["O", 0.376, 0.5456, 0.8811], ["N", 0.3938, 0.6743, 0.7501], ["O", 0.6639, 0.7783, 0.5929], ["Al", 0.4601, 0.6532, 0.8532], ["Al", 0.3614, 0.2418, 0.5019], ["O", 0.367, 0.7109, 0.9493], ["Al", 0.7362, 0.7, 0.6348], ["O", 0.9052, 0.506, 0.7025], ["O", 0.4513, 0.3277, 0.4702], ["Al", 0.3644, 0.5575, 0.9348], ["Al", 0.3374, 0.6056, 0.5566], ["O", 0.9555, 0.5119, 0.8945], ["Al", 0.0256, 0.8066, 0.7449], ["O", 0.0073, 0.2757, 0.6767], ["Al", 0.0398, 0.7545, 0.6443], ["O", 0.3186, 0.2773, 0.9257], ["Al", 0.2514, 0.6685, 0.783], ["N", 0.1995, 0.1829, 0.8123], ["O", 0.5499, 0.565, 0.8191], ["Al", 0.8569, 0.9035, 0.6859], ["Al", 0.3941, 0.837, 0.6408], ["O", 0.892, 0.6792, 0.6335], ["O", 0.7256, 0.3068, 0.8202], ["O", 0.6538, 0.9472, 0.738], ["O", 0.1916, 0.8474, 0.9038], ["Al", 0.9369, 0.2273, 0.5073], ["N", 0.9389, 0.9822, 0.8768], ["O", 0.198, 0.3232, 0.6251], ["O", 0.1742, 0.4145, 0.8835], ["Al", 0.1847, 0.9417, 0.7791], ["Al", 0.1343, 0.413, 0.5098], ["N", 0.7804, 0.2361, 0.4824], ["N", 0.4157, 0.7104, 0.6052], ["O", 0.9027, 0.4455, 0.6161], ["Al", 0.3317, 0.8577, 0.9242], ["Al", 0.7471, 0.4385, 0.6096], ["O", 0.9701, 0.5943, 0.5515], ["O", 0.1053, 0.339, 0.7471], ["O", 0.9895, 0.7453, 0.8565], ["O", 0.2876, 0.4072, 0.8039], ["O", 0.958, 0.1513, 0.8226], ["Al", 0.6766, 0.0792, 0.7125], ["Al", 0.899, 0.9932, 0.8166], ["Al", 0.1526, 0.8405, 0.5583], ["O", 0.671, 0.9481, 0.8979], ["Al", 0.2752, 0.3832, 0.586], ["O", 0.3702, 0.75, 0.8266], ["Al", 0.3224, 0.0896, 0.733], ["N", 0.0101, 0.3446, 0.5321], ["O", 0.9996, 0.921, 0.7825], ["O", 0.8013, 0.7321, 0.4855], ["O", 0.2161, 0.5429, 0.7425], ["O", 0.2665, 0.8583, 0.6742], ["N", 0.8177, 0.0584, 0.6853], ["O", 0.0893, 0.8442, 0.6059], ["Al", 0.0474, 0.2487, 0.7922], ["Al", 0.7765, 0.2139, 0.7828], ["Al", 0.3334, 0.8135, 0.724], ["O", 0.6144, 0.7619, 0.965], ["Al", 0.7015, 0.273, 0.8704], ["O", 0.0309, 0.809, 0.52], ["Al", 0.697, 0.3602, 0.5122], ["O", 0.9976, 0.7009, 0.9442], ["Al", 0.9704, 0.3618, 0.7203], ["Al", 0.5322, 0.3004, 0.7385], ["O", 0.6337, 0.0382, 0.4733], ["Al", 0.5334, 0.0092, 0.8769], ["Al", 0.911, 0.6715, 0.8987], ["O", 0.7789, 0.9307, 0.5354], ["Al", 0.8996, 0.3884, 0.9239], ["O", 0.6106, 0.273, 0.5479], ["Al", 0.6642, 0.924, 0.5712], ["Al", 0.9436, 0.1382, 0.6718], ["O", 0.9095, 0.7006, 0.7611], ["O", 0.0977, 0.6152, 0.6548], ["O", 0.1156, 0.1703, 0.8941], ["N", 0.4195, 0.4647, 0.5888], ["Al", 0.6189, 0.4342, 0.94], ["N", 0.8695, 0.948, 0.4636], ["O", 0.487, 0.4544, 0.7462], ["O", 0.6623, 0.0581, 0.5951], ["O", 0.145, 0.1421, 0.982], ["Al", 0.4785, 0.5706, 0.6249], ["Al", 0.1702, 0.2975, 0.9212], ["O", 0.7256, 0.2825, 0.6204], ["Al", 0.3421, 0.2593, 0.8007], ["O", 0.767, 0.0627, 0.7975], ["Al", 0.6063, 0.2418, 0.6519], ["Al", 0.8835, 0.8427, 0.5103], ["N", 0.3571, 0.9439, 0.7598], ["O", 0.0735, 0.0802, 0.6521], ["O", 0.2253, 0.4805, 0.5466]]}, "structure_after_r2scan": {"lattice_angstrom": [[11.361, 0.0, 0.0], [0.0, 11.361, 0.0], [0.0, 0.0, 32.343]], "sites_fractional": [["Ge", 0.9855, 0.0043, 0.434], ["Ge", 0.1569, 0.208, 0.4398], ["Ge", 0.988, 0.4978, 0.4312], ["Ge", 0.3196, 0.7985, 0.4479], ["Ge", 0.4712, 0.0233, 0.4599], ["Ge", 0.7856, 0.2711, 0.4282], ["Ge", 0.5069, 0.4402, 0.4487], ["Ge", 0.7749, 0.7986, 0.437], ["Ge", 0.1186, 0.3726, 0.3903], ["Ge", 0.3583, 0.1262, 0.4013], ["Ge", 0.1398, 0.8685, 0.4021], ["Ge", 0.3771, 0.6097, 0.4095], ["Ge", 0.6268, 0.3711, 0.3912], ["Ge", 0.875, 0.12, 0.3851], ["Ge", 0.6038, 0.8788, 0.3989], ["Ge", 0.8766, 0.6474, 0.3922], ["Ge", 0.9988, 0.2499, 0.3466], ["Ge", 0.2487, 0.9974, 0.353], ["Ge", 0.0123, 0.7601, 0.3512], ["Ge", 0.2585, 0.5022, 0.3543], ["Ge", 0.4934, 0.245, 0.3522], ["Ge", 0.7364, 0.9927, 0.3507], ["Ge", 0.4927, 0.7387, 0.3554], ["Ge", 0.7516, 0.5065, 0.3516], ["Ge", 0.125, 0.125, 0.3074], ["Ge", 0.375, 0.375, 0.3074], ["Ge", 0.125, 0.625, 0.3074], ["Ge", 0.375, 0.875, 0.3074], ["Ge", 0.625, 0.125, 0.3074], ["Ge", 0.875, 0.375, 0.3074], ["Ge", 0.625, 0.625, 0.3074], ["Ge", 0.875, 0.875, 0.3074], ["Ge", 0.0, 0.0, 0.2634], ["Ge", 0.25, 0.25, 0.2634], ["Ge", 0.0, 0.5, 0.2634], ["Ge", 0.25, 0.75, 0.2634], ["Ge", 0.5, 0.0, 0.2634], ["Ge", 0.75, 0.25, 0.2634], ["Ge", 0.5, 0.5, 0.2634], ["Ge", 0.75, 0.75, 0.2634], ["Ge", 0.125, 0.375, 0.2195], ["Ge", 0.375, 0.125, 0.2195], ["Ge", 0.125, 0.875, 0.2195], ["Ge", 0.375, 0.625, 0.2195], ["Ge", 0.625, 0.375, 0.2195], ["Ge", 0.875, 0.125, 0.2195], ["Ge", 0.625, 0.875, 0.2195], ["Ge", 0.875, 0.625, 0.2195], ["Ge", 0.0, 0.25, 0.1756], ["Ge", 0.25, 0.0, 0.1756], ["Ge", 0.0, 0.75, 0.1756], ["Ge", 0.25, 0.5, 0.1756], ["Ge", 0.5, 0.25, 0.1756], ["Ge", 0.75, 0.0, 0.1756], ["Ge", 0.5, 0.75, 0.1756], ["Ge", 0.75, 0.5, 0.1756], ["Ge", 0.125, 0.125, 0.1317], ["Ge", 0.375, 0.375, 0.1317], ["Ge", 0.125, 0.625, 0.1317], ["Ge", 0.375, 0.875, 0.1317], ["Ge", 0.625, 0.125, 0.1317], ["Ge", 0.875, 0.375, 0.1317], ["Ge", 0.625, 0.625, 0.1317], ["Ge", 0.875, 0.875, 0.1317], ["Ge", 0.998, 0.9989, 0.0865], ["Ge", 0.2544, 0.2515, 0.0882], ["Ge", 0.9944, 0.5013, 0.0903], ["Ge", 0.2491, 0.7586, 0.0863], ["Ge", 0.5062, 0.9961, 0.0869], ["Ge", 0.755, 0.2487, 0.0879], ["Ge", 0.497, 0.4997, 0.0885], ["Ge", 0.7442, 0.756, 0.0858], ["Ge", 0.1203, 0.3766, 0.0489], ["Ge", 0.3814, 0.128, 0.044], ["Ge", 0.1172, 0.8744, 0.039], ["Ge", 0.3665, 0.6193, 0.0448], ["Ge", 0.6203, 0.3711, 0.0458], ["Ge", 0.8725, 0.1208, 0.0414], ["Ge", 0.6048, 0.8572, 0.0383], ["Ge", 0.884, 0.633, 0.0432], ["Ge", 0.0284, 0.2348, 0.0026], ["Ge", 0.238, 0.0238, 0.0023], ["Ge", 0.0464, 0.6981, 0.9967], ["Ge", 0.1977, 0.5336, 0.0079], ["Ge", 0.5341, 0.2206, 0.9978], ["Ge", 0.7347, 0.0001, 0.0015], ["Ge", 0.483, 0.6768, 0.983], ["Ge", 0.7628, 0.4861, 0.0086], ["O", 0.7798, 0.8386, 0.816], ["Al", 0.9138, 0.429, 0.5607], ["N", 0.17, 0.9863, 0.8257], ["O", 0.1446, 0.0127, 0.7325], ["Al", 0.4448, 0.2071, 0.8973], ["O", 0.5414, 0.0816, 0.6744], ["N", 0.3781, 0.1897, 0.753], ["O", 0.0758, 0.527, 0.4788], ["Al", 0.1366, 0.9471, 0.6799], ["Al", 0.4055, 0.0745, 0.6431], ["O", 0.3966, 0.9499, 0.6103], ["Al", 0.1486, 0.1836, 0.6554], ["O", 0.4727, 0.8548, 0.9035], ["O", 0.5798, 0.6459, 0.882], ["O", 0.1968, 0.6786, 0.5423], ["Al", 0.4668, 0.2969, 0.5743], ["Al", 0.9613, 0.1285, 0.8761], ["Al", 0.4304, 0.8429, 0.798], ["Al", 0.3819, 0.963, 0.5507], ["O", 0.8818, 0.3911, 0.444], ["Al", 0.6567, 0.908, 0.7925], ["Al", 0.5225, 0.5957, 0.7681], ["Al", 0.3468, 0.5082, 0.7235], ["O", 0.7576, 0.4042, 0.5545], ["O", 0.4634, 0.205, 0.6181], ["Al", 0.2955, 0.3699, 0.8647], ["Al", 0.0506, 0.4754, 0.8553], ["Al", 0.7549, 0.0409, 0.4958], ["Al", 0.5957, 0.773, 0.7177], ["O", 0.2387, 0.4698, 0.9599], ["N", 0.7354, 0.7526, 0.6855], ["O", 0.4176, 0.2737, 0.8481], ["O", 0.4638, 0.7929, 0.6873], ["O", 0.0133, 0.3147, 0.9524], ["O", 0.4215, 0.5156, 0.6757], ["O", 0.3835, 0.0609, 0.89], ["O", 0.5611, 0.7629, 0.7771], ["O", 0.4955, 0.521, 0.9567], ["O", 0.5719, 0.3249, 0.6881], ["Al", 0.5728, 0.4821, 0.6917], ["O", 0.8281, 0.9643, 0.9603], ["Al", 0.7935, 0.6179, 0.7206], ["Al", 0.6217, 0.7757, 0.9094], ["N", 0.1592, 0.7611, 0.7555], ["N", 0.3981, 0.072, 0.5054], ["N", 0.9922, 0.8377, 0.6889], ["Al", 0.8627, 0.7097, 0.8148], ["N", 0.7641, 0.4228, 0.9584], ["Al", 0.9463, 0.5256, 0.6494], ["O", 0.2406, 0.9211, 0.5436], ["O", 0.8506, 0.2456, 0.8929], ["O", 0.3314, 0.2513, 0.5528], ["Al", 0.6598, 0.5343, 0.8516], ["O", 0.4399, 0.6278, 0.5249], ["Al", 0.1386, 0.4175, 0.7833], ["O", 0.5088, 0.8696, 0.5438], ["O", 0.65, 0.4066, 0.8862], ["O", 0.0036, 0.3769, 0.8175], ["N", 0.0337, 0.131, 0.4662], ["Al", 0.8166, 0.9067, 0.9104], ["Al", 0.066, 0.876, 0.8631], ["Al", 0.5025, 0.7208, 0.5611], ["N", 0.2721, 0.0874, 0.6733], ["N", 0.6376, 0.5879, 0.7286], ["O", 0.1388, 0.5533, 0.8173], ["O", 0.6299, 0.1772, 0.7428], ["O", 0.3167, 0.943, 0.9665], ["O", 0.7939, 0.7482, 0.9105], ["O", 0.8654, 0.2503, 0.754], ["O", 0.2112, 0.2923, 0.4833], ["O", 0.5308, 0.9435, 0.8243], ["O", 0.5204, 0.2855, 0.9458], ["O", 0.7917, 0.5886, 0.835], ["O", 0.6335, 0.1107, 0.9826], ["O", 0.6202, 0.4518, 0.4849], ["Al", 0.0593, 0.6332, 0.5223], ["Al", 0.7048, 0.1595, 0.5751], ["O", 0.5905, 0.1464, 0.8842], ["N", 0.6355, 0.5265, 0.6356], ["Al", 0.2288, 0.0504, 0.8776], ["O", 0.8271, 0.1225, 0.543], ["O", 0.3595, 0.5135, 0.8802], ["N", 0.3724, 0.6467, 0.7509], ["O", 0.6477, 0.7533, 0.5907], ["Al", 0.4456, 0.6239, 0.8533], ["Al", 0.3484, 0.2262, 0.5004], ["O", 0.3519, 0.696, 0.9454], ["Al", 0.7184, 0.6762, 0.6335], ["O", 0.8853, 0.4846, 0.7012], ["O", 0.4378, 0.3103, 0.4672], ["Al", 0.3505, 0.5391, 0.9334], ["Al", 0.3217, 0.583, 0.5569], ["O", 0.9427, 0.5069, 0.8959], ["Al", 0.0064, 0.7838, 0.7437], ["O", 0.9866, 0.2505, 0.6764], ["Al", 0.0229, 0.7332, 0.6434], ["O", 0.3073, 0.2763, 0.9139], ["Al", 0.2231, 0.6333, 0.7779], ["N", 0.2088, 0.1088, 0.8223], ["O", 0.5339, 0.5394, 0.8185], ["Al", 0.8361, 0.8789, 0.6856], ["Al", 0.3761, 0.8105, 0.6402], ["O", 0.875, 0.6582, 0.6314], ["O", 0.7078, 0.2862, 0.8188], ["O", 0.6396, 0.9203, 0.7372], ["O", 0.1953, 0.891, 0.8969], ["Al", 0.9241, 0.2061, 0.5073], ["N", 0.9298, 0.9667, 0.8747], ["O", 0.1795, 0.2971, 0.6234], ["O", 0.146, 0.3913, 0.8857], ["Al", 0.1764, 0.9135, 0.7739], ["Al", 0.1189, 0.3947, 0.5103], ["N", 0.7689, 0.217, 0.4808], ["N", 0.399, 0.6853, 0.604], ["O", 0.8856, 0.421, 0.6162], ["Al", 0.3304, 0.848, 0.9243], ["Al", 0.7299, 0.4132, 0.6095], ["O", 0.9567, 0.5694, 0.552], ["O", 0.0725, 0.3125, 0.7491], ["O", 0.9865, 0.733, 0.8556], ["O", 0.2472, 0.3471, 0.8122], ["O", 0.9539, 0.1283, 0.8212], ["Al", 0.6538, 0.0508, 0.7104], ["Al", 0.8814, 0.9731, 0.8155], ["Al", 0.1394, 0.8204, 0.5577], ["O", 0.67, 0.9229, 0.8948], ["Al", 0.2598, 0.3606, 0.5856], ["O", 0.365, 0.737, 0.832], ["Al", 0.3033, 0.0645, 0.7304], ["N", 0.9968, 0.3222, 0.5324], ["O", 0.9826, 0.8926, 0.784], ["O", 0.7928, 0.7149, 0.4824], ["O", 0.2039, 0.4993, 0.7436], ["O", 0.2494, 0.8316, 0.6738], ["N", 0.7973, 0.0339, 0.6842], ["O", 0.0782, 0.8227, 0.6057], ["Al", 0.9885, 0.2454, 0.7897], ["Al", 0.7391, 0.1921, 0.78], ["Al", 0.321, 0.7861, 0.7231], ["O", 0.6088, 0.7364, 0.9625], ["Al", 0.6958, 0.256, 0.8697], ["O", 0.0161, 0.7877, 0.5203], ["Al", 0.6833, 0.3367, 0.5119], ["O", 0.0169, 0.7077, 0.9436], ["Al", 0.9459, 0.3415, 0.7178], ["Al", 0.5024, 0.2748, 0.7374], ["O", 0.6225, 0.0152, 0.4691], ["Al", 0.5332, 0.9886, 0.8779], ["Al", 0.9228, 0.6664, 0.9026], ["O", 0.7612, 0.9095, 0.5327], ["Al", 0.8882, 0.3774, 0.9238], ["O", 0.5944, 0.249, 0.5466], ["Al", 0.6475, 0.899, 0.5688], ["Al", 0.9239, 0.1127, 0.6706], ["O", 0.8907, 0.6807, 0.7594], ["O", 0.0795, 0.593, 0.654], ["O", 0.1048, 0.1434, 0.8986], ["N", 0.4043, 0.4409, 0.5884], ["Al", 0.6063, 0.4179, 0.9388], ["N", 0.8621, 0.9331, 0.4625], ["O", 0.4691, 0.4284, 0.7462], ["O", 0.6442, 0.0324, 0.5928], ["O", 0.1553, 0.1561, 0.9808], ["Al", 0.4622, 0.5463, 0.6246], ["Al", 0.1544, 0.2774, 0.9245], ["O", 0.7049, 0.2576, 0.6197], ["Al", 0.3291, 0.2147, 0.8047], ["O", 0.7517, 0.0434, 0.7961], ["Al", 0.5848, 0.2164, 0.6512], ["Al", 0.8708, 0.8247, 0.5091], ["N", 0.3433, 0.9182, 0.758], ["O", 0.0527, 0.0556, 0.65], ["O", 0.2088, 0.4611, 0.5473]]}, "definitions": "The barrier for holes is the channel's valence edge less the insulator's, and that for electrons is the insulator's conduction edge less the channel's. By our own rule, the glass's valence edge passes over one filled level for every 20 anions, which in oxides usually puts it 0.2 to 0.7 eV under the highest, and with nitrogen can put it further. Its conduction edge passes over up to as many empty levels that are spread over fewer than ten atoms.", "notes_on_the_results": {"why_null": "Most of this design's stacks have no gap, so charge can cross their interfaces and pin the line-up. The mean barriers are left null, as are those of each stack with no gap."}, "run_times": ["r²SCAN and HSE06 on the channel's crystal in our DFT code (8 atoms): 44 s on 16 vCPUs (Intel Xeon).", "melt, quench and vibrations of the glass with PET-MAD, 6 runs (130 atoms): 1,934 to 3,005 s each on 4 vCPUs (AMD EPYC).", "r²SCAN relaxation of the glass in our DFT code, 6 runs (130 atoms): 76 to 394 s each on 16 vCPUs (AMD EPYC, Intel Xeon).", "levels of the glass in our DFT code, once with HSE06 and twice with dielectric-dependent PBE0, 6 runs (130 atoms): 138 to 437 s each on 16 vCPUs (AMD EPYC, Intel Xeon).", "melt and quench of the insulator on the channel with PET-MAD, 10 runs (261 atoms): 584 to 1,593 s each on 16 vCPUs (AMD EPYC, Intel Xeon).", "r²SCAN relaxation of the stack in our DFT code, 10 runs (261 atoms): 193 to 522 s each on 16 vCPUs (AMD EPYC, Intel Xeon)."]}